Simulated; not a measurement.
{"formula": "LaMnInTe3", "space_group": "Pnma", "property": "magnetic ground state among collinear orders", "method": {"name": "r²SCAN+rVV10", "program": "dft", "known_error": "On insulators without a U in our tests, it told rightly whether a magnet has a net moment or is an antiferromagnet in 124 of 135, missed measured ordered moments by 0.4 μB on average, and gave an order to 9 of 22 that really have none. Its competing phases and elements may have used any of our builds. Put on one zero, their energies agreed within 0.13 meV per atom in nine of ten, but about one magnetic run in fifty ended in another state."}, "notes": ["The moments are spins alone, and a site's is that within a sphere whose radius is about 0.4 of its atom's shortest bond.", "The values with spin–orbit coupling rest on a further run, with no atom moved and the spins started along c. All the others leave it out.", "Without a U, the gap in r²SCAN+rVV10 of a compound with moments on an open d shell can be several times too narrow."], "caution": "Some of these results are doubtful; see the notes after them.", "values": {"magnetic_order": "antiferromagnetic", "kind_of_order_is_decided_in_this_method": true, "net_moment_μB_per_formula_unit": 0.0, "site_moments_μB": {"Mn": [4.23, -4.23]}, "with_spin_orbit": {"sizes_of_spin_moments_μB": {"Mn": 4.23}}, "without_it_on_the_same_k_points": {"sizes_of_spin_moments_μB": {"Mn": 4.23}}, "list_of_orders": [{"order": "the ground state's order (spins opposed in all of the Mn–Mn pairs at 4.63 Å, none at 6.55 Å and half at 6.92 Å)", "energy_meV_per_magnetic_atom": -56}, {"order": "spins opposed in all of the Mn–Mn pairs at 4.63 Å, half at 6.55 Å and half at 6.92 Å", "energy_meV_per_magnetic_atom": -56}, {"order": "spins opposed in all of the Mn–Mn pairs at 4.63 Å, all at 6.55 Å and half at 6.92 Å", "energy_meV_per_magnetic_atom": -55}, {"order": "spins opposed in none of the Mn–Mn pairs at 4.63 Å, none at 6.55 Å and all at 6.92 Å", "energy_meV_per_magnetic_atom": -19.4}, {"order": "parallel spins", "energy_meV_per_magnetic_atom": 0}]}, "structure": {"cell": {"a": 12.809, "b": 4.604, "c": 13.02}, "sites": [["La", "4c", 0.0136, 0.25, 0.1821], ["Mn", "4c", 0.26, 0.25, 0.8051], ["In", "4c", 0.1749, 0.25, 0.4994], ["Te", "4c", 0.1074, 0.25, 0.9453], ["Te", "4c", 0.2745, 0.25, 0.1966], ["Te", "4c", 0.4632, 0.25, 0.8587]], "relaxed_in": "r²SCAN+rVV10", "starting_structure": "a calculated one from the Open Quantum Materials Database"}, "ground_state": {"method": "r²SCAN+rVV10", "program": "dft", "energy_above_hull_meV_per_atom": 79}, "notes_on_the_results": {"notes": ["By their coarse meshes of k-points, the list's energies can be several meV off.", "Spins are opposed in all of the Mn–Mn pairs at 4.60 Å and in none at 6.56 Å. The spins form (010) layers 2.3 Å apart, two up and two down.", "This is the lowest state found from 12 collinear starts. The list's distances and energies, per Mn, are from rougher runs with fewer k-points, on the structure relaxed from parallel spins. With the two compared states relaxed and with the full k-points, this state lies 59 meV per Mn below parallel spins. The list leaves out further states, from −18.8 up."]}}